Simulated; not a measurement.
{"formula": "MgMnSn4", "space_group": "I4/mcm", "property": "plasma frequency and Fermi velocity", "method": {"name": "r²SCAN", "program": "Our DFT code and BoltzTraP2 26.3.1", "known_error": "In our tests on 28 metals, its plasma frequencies missed the measured ones by 13% in the median and were mostly too high, most of all in the magnets Fe and FeSn, at 1.7 and 2.6 times the measured."}, "notes": ["BoltzTraP2 interpolated the bands from 180 irreducible k-points. The sums over the Fermi surface are at 300 K, without spin–orbit coupling. The plasma frequency is Drude's, unscreened. All electrons are taken to have one mean free path λ, which isn't calculated. Correlations that make electrons heavier are left out.", "These are the figures of the magnetic order that is given, and can change much with that order.", "The remaining notes are on the crystal's structure and ground state.", "r²SCAN puts grey tin, the reference for Sn, about 0.1 eV per atom too far below white tin, the metal (against the real difference in Mehl et al., arXiv:2010.07168). So a metal's formation energy can be about 0.1 eV too high for each Sn atom, as our fit to measured intermetallics also finds, with a wide scatter. That changes its energy above the hull only where elemental Sn is a competing phase.", "r²SCAN can give a metal moments that are too large, or that the real one lacks, and can choose the wrong order."], "structure": {"cell": {"a": 6.87, "c": 11.763}, "sites": [["Mg", "4c", 0, 0, 0], ["Mn", "4a", 0, 0, 0.25], ["Sn", "16l", 0.1572, 0.6572, 0.1386]], "relaxed_in": "r²SCAN", "starting_structure": "a calculated one from the Alexandria database"}, "values": {"plasma_frequency_eV": 4.08, "rms_fermi_velocity_1e5_m_per_s": 5.69, "resistivity_times_mean_free_path_1e-16_ohm_m2": 17.7, "lowest_plasma_frequency_eV": 3.94, "highest_plasma_frequency_eV": 4.34, "resistivity_times_mean_free_path_along_best_axis_1e-16_ohm_m2": 16.6, "resistivity_times_mean_free_path_along_worst_axis_1e-16_ohm_m2": 18.4}, "ground_state": {"method": "r²SCAN", "program": "our DFT code", "energy_above_hull_meV_per_atom": 90, "magnetic_order": "antiferromagnetic"}, "repeats": [{"of": "a sum over the Fermi surface", "report": ["Fermi surface at 300 K, on the structure that our DFT code relaxed, by BoltzTraP2 on VASP's bands in r²SCAN without spin–orbit coupling.", "The plasma frequency is 3.96 eV in the ab plane and 4.36 along c, with a root mean square of 4.10. The root-mean-square velocity is 5.71 × 10⁵ m/s. On its own k-mesh and at 300 K, this sum has 0.46 states per eV and atom at the Fermi level.", "With one mean free path for all electrons, the resistivity times that path is 18.3 × 10⁻¹⁶ Ω m² in the ab plane and 16.6 along c, with a harmonic mean of 17.7.", "Each run chooses its own uniform k-mesh, which here has 2,025 points, so part of any difference from another run may be the mesh's."], "run_times": {"this_calculation": ["BoltzTraP2, band interpolation and Boltzmann transport, 3 runs (12 atoms, 14 bands): from 7 s (84 irreducible k-points) to 10 s (180 irreducible k-points) on 4 vCPUs (AMD EPYC), summing to 26 s."]}}], "notes_on_the_results": {"notes": ["The plasma frequency is 3.94 eV in the ab plane and 4.34 along c, with a root mean square of 4.08. On their own k-mesh, these sums have 0.46 states per eV and atom at the Fermi level.", "The resistivity times λ is 18.4 × 10⁻¹⁶ Ω m² in the ab plane and 16.6 along c, with a harmonic mean of 17.7."]}, "run_times": {"this_property": ["Our DFT code, r²SCAN single point with band energies, 5 runs (12 atoms, 7×7×7 k-mesh, spin-polarised): from 19 s (bands at 84 k-points) to 71 s (bands at 320 k-points) on 16 vCPUs (AMD EPYC), summing to 3.9 min.", "BoltzTraP2, band interpolation and Boltzmann transport, 3 runs (12 atoms): from 8 s (16 bands, 84 irreducible k-points) to 9 s (14 bands, 34 irreducible k-points) on 4 vCPUs (Intel Xeon), summing to 25 s.", "Together these used 63 vCPU-minutes."]}}